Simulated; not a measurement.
{"material": "amorphous SiO₂/largely crystalline HfO₂ with an oxide layer of 75% Ta and 25% Mg", "family": "dipole layers between amorphous silica and largely crystalline hafnia", "design": {"dopant": "Mg", "codopant": "Ta", "share": 75}, "added_cations_1e14_per_cm2": {"Mg": 1.81, "Ta": 5.44}, "method": "Learned potentials made this structure. NEP89 quenched the two films, and PET-MAD relaxed them, and then, with every mass set to 25 u, melted the middle of the stack at 5000 K, held it at 3200 K for 4.5 ps, cooled it to 1400 K in 9 ps and then to 100 K, and relaxed it. r²SCAN at 500 eV (PAW, Γ point, dipole correction) then relaxed it for up to 12 steps, towards 0.12 eV/Å. Atoms tagged 0 stayed where the potentials put them, and those tagged 2 moved as one body. The undoped stacks' and crystalline oxides' values were calculated beforehand in the DFT code, with the same PAW files. A threshold shift is the vacuum step of a blank, which is the same stack with a layer of HfO₂, less this stack's.", "check_against_measurements": "This method missed its check: for six elements, differences between mean shifts were 0.32 V off, where 0.25 was allowed and predicting no change gives 0.44. That supports a large change's direction, and not its size. The other quantities are unchecked.", "limits": "There is no silicon channel, gate metal or fixed charge, and the layer was put at the interface by hand. The potentials have no explicit long-range electrostatics. PET-MAD's energies favour large dipoles more than r²SCAN's do, so it probably exaggerates differences between layers. The slab's free faces can set its gap. The melt's height is fixed by an assumed volume for each oxide, which the added thickness mostly repeats.", "note": "This is one small glass. Its step scatters from glass to glass by 0.6 to 1.2 V, depending on the layer, so only the mean of many is a prediction. A state's shares are as the DFT code divides it among the atoms, and another division would give other shares.", "zero_of_the_shifts": "The blank only adds HfO₂ to HfO₂, which should shift nothing, yet its vacuum step lies 0.26 ± 0.05 V from that of the stack with no layer, for an unknown cause. So the zero of these shifts is unsure by about that much, and those from the blank were mostly more negative than the measured ones. This layer's mean shift is negative from the blank and positive from the stack with no layer, so the calculation doesn't show which way it moves a threshold.", "threshold_shift_of_all_cells_V": {"mean": -0.148, "standard_error": 0.067, "cells": 127, "mean_from_the_stack_with_no_layer": 0.116}, "r2SCAN": {"vacuum_step_hafnia_less_silica_eV": -1.958, "slab_gap_eV": 3.861, "highest_filled_state_shares": {"O": 0.95, "Si": 0.02, "Hf": 0.02, "Ta": 0.0, "Mg": 0.0}, "lowest_empty_state_shares": {"O": 0.37, "Si": 0.0, "Hf": 0.18, "Ta": 0.45, "Mg": 0.0}, "threshold_shift_V": -0.427, "largest_force_left_eV_per_angstrom": 0.108, "dopants": {"Mg": {"effective_coordination_number": 4.24, "oxygen_bond_angstrom": 1.976, "share_of_its_oxygens_on_Si": 0.44, "share_of_its_oxygens_on_Hf": 0.56}, "Ta": {"effective_coordination_number": 5.38, "oxygen_bond_angstrom": 1.968, "share_of_its_oxygens_on_Si": 0.21, "share_of_its_oxygens_on_Hf": 0.72}}, "Si_O_Si_bridges": 41, "oxygens_on_one_Si": 13, "O_O_bonds": 0}, "structure_from_the_learned_potentials": {"cell_angstrom": [10.5, 10.5, 29.0], "elements": "O Si Si Si O O O Si O O O Si Si O Si O Si Si Si O Si O O Si O O O Si Si O O O O O Si O O Si O O Si O O O O Si O O Si O O O O Si O Si O O O Si Si O O Si O O O O O O O O Hf O O Hf O O O O Hf O O Hf Hf O Hf O O O Hf O Hf O O O O O Hf O Hf O O O Hf O O Hf O O Hf Hf O O Hf O O O O Hf Hf O O O O Hf O Hf O O Hf O O O Hf O O O Hf O Hf O O Hf Ta O O Mg O O O Ta O O Ta O O O O Ta Mg O Ta O O O O O Ta", "tags": "1110001111100100011011100101100111000101100000110010101100000111001000012121221112122112221111122121211122121111212222112211112222121122222211211111111111111111111111111", "positions_angstrom": [[3.469, 2.549, 11.793], [3.517, 4.127, 11.339], [6.371, 7.383, 9.106], [1.159, 3.825, 5.891], [6.919, 7.622, 5.907], [6.469, 1.469, 6.128], [10.3, 4.258, 9.921], [0.462, 4.587, 11.417], [9.599, 0.054, 12.428], [7.572, 10.431, 10.963], [5.485, 8.571, 9.797], [8.874, 3.632, 6.216], [10.361, 4.846, 8.392], [4.918, 0.546, 12.936], [3.841, 4.795, 5.695], [1.033, 4.197, 7.478], [7.846, 0.888, 6.806], [8.196, 0.972, 9.884], [4.42, 9.755, 10.012], [4.77, 3.497, 5.296], [7.263, 3.366, 11.423], [9.786, 0.985, 9.809], [0.922, 8.843, 12.9], [8.081, 8.376, 6.791], [1.217, 0.791, 8.128], [6.882, 6.305, 10.115], [1.856, 8.238, 7.309], [4.21, 9.561, 13.002], [0.461, 0.007, 9.318], [8.982, 2.022, 6.51], [10.392, 9.069, 8.76], [5.978, 2.688, 12.011], [3.76, 6.157, 15.049], [4.26, 4.972, 12.519], [2.26, 1.358, 7.025], [3.602, 4.779, 7.294], [3.718, 9.927, 8.518], [8.25, 9.657, 12.25], [2.317, 4.683, 5.102], [7.82, 2.523, 10.219], [4.787, 1.591, 11.741], [7.567, 8.204, 8.35], [1.594, 2.268, 5.876], [10.159, 4.002, 5.265], [4.715, 6.122, 5.373], [6.066, 3.047, 6.179], [2.046, 4.749, 11.149], [4.932, 0.802, 10.319], [0.318, 7.854, 7.784], [0.245, 6.421, 8.558], [1.244, 10.296, 10.722], [8.157, 9.908, 6.249], [1.373, 0.996, 13.131], [4.162, 3.597, 8.236], [7.971, 4.561, 12.047], [4.713, 5.239, 14.101], [7.372, 3.883, 5.655], [3.384, 2.216, 7.837], [7.768, 0.681, 8.391], [3.17, 9.232, 7.142], [5.41, 7.195, 6.383], [4.166, 4.043, 9.815], [6.186, 5.988, 14.034], [0.704, 10.3, 12.273], [5.585, 6.609, 7.898], [2.811, 0.039, 6.249], [3.671, 9.365, 11.438], [9.612, 7.793, 6.663], [8.996, 4.578, 7.539], [4.389, 8.449, 6.451], [5.712, 3.369, 7.751], [5.222, 8.343, 13.316], [4.206, 0.007, 23.469], [4.91, 3.91, 17.652], [5.679, 0.008, 22.084], [3.8, 0.076, 19.882], [2.914, 8.764, 23.841], [8.199, 7.006, 21.89], [1.631, 5.128, 20.14], [8.735, 7.441, 14.744], [2.869, 10.061, 16.19], [8.202, 3.507, 21.891], [0.205, 0.266, 17.505], [4.207, 3.508, 23.472], [6.791, 5.26, 22.375], [9.589, 9.183, 19.85], [9.676, 1.887, 17.319], [5.674, 7.008, 22.082], [0.108, 1.757, 23.892], [0.107, 8.759, 23.894], [7.945, 0.013, 19.566], [6.884, 5.098, 20.319], [8.504, 3.56, 19.829], [9.418, 5.437, 19.956], [2.304, 1.525, 15.606], [2.953, 0.008, 21.883], [5.354, 8.756, 23.897], [7.734, 9.145, 17.947], [9.459, 3.507, 23.472], [1.826, 8.811, 20.252], [1.54, 5.262, 22.37], [1.812, 1.658, 20.242], [7.147, 6.734, 18.322], [2.428, 3.465, 17.757], [1.544, 1.759, 22.368], [0.423, 7.011, 22.079], [6.502, 7.968, 16.084], [6.794, 1.758, 22.377], [7.085, 1.892, 20.193], [4.232, 5.147, 19.918], [5.948, 2.069, 18.187], [8.56, 7.367, 19.77], [5.679, 3.508, 22.085], [9.802, 7.065, 18.114], [1.543, 8.76, 22.367], [0.428, 0.009, 22.078], [0.105, 5.259, 23.894], [5.352, 5.259, 23.898], [4.737, 6.826, 18.176], [2.921, 3.442, 19.707], [9.456, 7.008, 23.471], [8.205, 0.002, 21.891], [5.766, 0.034, 18.9], [9.575, 1.376, 19.586], [1.724, 8.487, 16.173], [0.698, 10.45, 19.41], [2.951, 3.51, 21.887], [9.461, 0.005, 23.471], [8.165, 5.26, 23.845], [8.168, 1.76, 23.846], [10.256, 7.356, 13.347], [2.911, 5.264, 23.841], [7.018, 8.687, 20.288], [10.052, 3.595, 18.397], [6.792, 8.758, 22.375], [2.947, 7.017, 21.885], [0.426, 3.51, 22.079], [2.915, 1.761, 23.84], [4.204, 7.01, 23.47], [5.355, 1.758, 23.897], [3.174, 7.035, 19.713], [7.218, 3.802, 18.28], [8.165, 8.757, 23.848], [2.019, 6.565, 15.917], [0.374, 5.502, 18.455], [7.427, 9.592, 13.628], [2.192, 3.817, 14.858], [8.48, 7.686, 16.746], [1.01, 6.321, 14.287], [4.562, 9.262, 16.939], [8.591, 8.069, 12.003], [6.781, 7.813, 14.298], [7.803, 1.312, 17.629], [4.764, 3.802, 14.914], [5.818, 8.589, 18.1], [4.614, 1.549, 16.712], [4.437, 8.641, 19.722], [0.322, 3.503, 12.642], [2.029, 6.607, 18.151], [5.816, 5.268, 18.723], [8.363, 6.269, 11.2], [10.255, 6.006, 11.804], [3.517, 3.025, 16.198], [3.261, 9.67, 14.279], [0.554, 5.267, 16.646], [2.6, 10.494, 18.364], [4.42, 2.061, 19.658], [10.091, 2.334, 15.375], [1.013, 2.535, 14.196]]}, "structure_after_r2SCAN": {"cell_angstrom": [10.5, 10.5, 29.0], "elements": "O Si Si Si O O O Si O O O Si Si O Si O Si Si Si O Si O O Si O O O Si Si O O O O O Si O O Si O O Si O O O O Si O O Si O O O O Si O Si O O O Si Si O O Si O O O O O O O O Hf O O Hf O O O O Hf O O Hf Hf O Hf O O O Hf O Hf O O O O O Hf O Hf O O O Hf O O Hf O O Hf Hf O O Hf O O O O Hf Hf O O O O Hf O Hf O O Hf O O O Hf O O O Hf O Hf O O Hf Ta O O Mg O O O Ta O O Ta O O O O Ta Mg O Ta O O O O O Ta", "tags": "1110001111100100011011100101100111000101100000110010101100000111001000012121221112122112221111122121211122121111212222112211112222121122222211211111111111111111111111111", "positions_angstrom": [[3.478, 2.613, 11.799], [3.557, 4.18, 11.275], [6.381, 7.376, 9.1], [1.159, 3.825, 5.891], [6.919, 7.622, 5.907], [6.469, 1.469, 6.128], [10.353, 4.181, 9.874], [0.529, 4.57, 11.324], [9.779, -0.068, 12.339], [7.632, 10.454, 10.994], [5.53, 8.597, 9.767], [8.874, 3.632, 6.216], [10.361, 4.846, 8.392], [4.885, 0.564, 12.909], [3.841, 4.795, 5.695], [1.033, 4.197, 7.478], [7.846, 0.888, 6.806], [8.23, 0.965, 9.868], [4.453, 9.763, 9.97], [4.77, 3.497, 5.296], [7.3, 3.318, 11.401], [9.817, 0.961, 9.824], [1.111, 8.723, 12.694], [8.081, 8.376, 6.791], [1.217, 0.791, 8.128], [6.88, 6.294, 10.117], [1.856, 8.238, 7.309], [4.33, 9.514, 12.887], [0.475, -0.003, 9.285], [8.982, 2.022, 6.51], [10.392, 9.069, 8.76], [6.002, 2.664, 11.967], [4.079, 6.122, 14.85], [4.415, 5.046, 12.328], [2.26, 1.358, 7.025], [3.602, 4.779, 7.294], [3.718, 9.927, 8.518], [8.35, 9.692, 12.256], [2.317, 4.683, 5.102], [7.847, 2.513, 10.176], [4.774, 1.611, 11.714], [7.567, 8.204, 8.35], [1.594, 2.268, 5.876], [10.159, 4.002, 5.265], [4.715, 6.122, 5.373], [6.066, 3.047, 6.179], [2.104, 4.84, 11.076], [4.929, 0.82, 10.297], [0.318, 7.854, 7.784], [0.245, 6.421, 8.558], [1.372, 10.273, 10.597], [8.157, 9.908, 6.249], [1.589, 0.876, 12.969], [4.162, 3.597, 8.236], [8.065, 4.452, 12.062], [5.003, 5.235, 13.857], [7.372, 3.883, 5.655], [3.384, 2.216, 7.837], [7.768, 0.681, 8.391], [3.17, 9.232, 7.142], [5.41, 7.195, 6.383], [4.207, 4.031, 9.789], [6.45, 6.009, 13.691], [0.881, 10.197, 12.141], [5.585, 6.609, 7.898], [2.811, 0.039, 6.249], [3.71, 9.34, 11.373], [9.612, 7.793, 6.663], [8.996, 4.578, 7.539], [4.389, 8.449, 6.451], [5.712, 3.369, 7.751], [5.49, 8.41, 13.077], [4.534, -0.208, 23.111], [5.276, 3.786, 17.236], [6.006, -0.207, 21.726], [4.187, -0.064, 19.579], [3.241, 8.55, 23.483], [8.526, 6.792, 21.531], [1.947, 4.923, 19.804], [8.99, 7.341, 14.59], [2.926, 9.913, 15.997], [8.529, 3.292, 21.532], [0.677, 0.099, 17.114], [4.534, 3.293, 23.113], [7.118, 5.046, 22.017], [9.895, 8.971, 19.471], [10.015, 1.664, 16.997], [6.001, 6.794, 21.723], [0.435, 1.542, 23.534], [0.434, 8.544, 23.536], [8.253, -0.211, 19.208], [7.212, 4.916, 19.965], [8.827, 3.341, 19.475], [9.735, 5.212, 19.605], [2.605, 1.435, 15.331], [3.28, -0.206, 21.525], [5.682, 8.542, 23.539], [8.004, 8.974, 17.6], [9.786, 3.292, 23.114], [2.098, 8.54, 19.897], [1.867, 5.047, 22.012], [2.142, 1.464, 19.901], [7.482, 6.522, 17.957], [2.79, 3.333, 17.432], [1.871, 1.545, 22.01], [0.75, 6.796, 21.721], [6.707, 7.84, 15.809], [7.121, 1.543, 22.019], [7.43, 1.679, 19.847], [4.549, 4.952, 19.549], [6.289, 1.893, 17.796], [8.858, 7.141, 19.432], [6.006, 3.294, 21.726], [10.126, 6.875, 17.813], [1.87, 8.545, 22.009], [0.755, -0.206, 21.72], [0.432, 5.044, 23.536], [5.679, 5.044, 23.539], [5.052, 6.671, 17.867], [3.23, 3.251, 19.371], [9.784, 6.794, 23.113], [8.532, -0.213, 21.533], [6.078, -0.139, 18.538], [9.925, 1.123, 19.193], [1.845, 8.281, 15.949], [1.024, 10.218, 19.075], [3.278, 3.295, 21.529], [9.788, -0.209, 23.112], [8.492, 5.046, 23.487], [8.495, 1.545, 23.488], [10.465, 7.257, 13.21], [3.238, 5.049, 23.482], [7.34, 8.479, 19.95], [10.389, 3.37, 18.068], [7.119, 8.543, 22.016], [3.274, 6.803, 21.527], [0.753, 3.296, 21.721], [3.242, 1.546, 23.482], [4.531, 6.795, 23.112], [5.682, 1.543, 23.539], [3.483, 6.863, 19.366], [7.547, 3.608, 17.946], [8.492, 8.543, 23.489], [2.275, 6.395, 15.614], [0.678, 5.289, 18.112], [7.625, 9.73, 13.688], [2.519, 3.754, 14.611], [8.727, 7.479, 16.504], [1.302, 6.184, 13.946], [4.709, 9.112, 16.634], [8.481, 8.036, 12.097], [7.048, 7.829, 14.015], [8.144, 1.111, 17.282], [5.102, 3.766, 14.587], [6.044, 8.446, 17.691], [4.985, 1.424, 16.33], [4.735, 8.482, 19.404], [0.478, 3.443, 12.501], [2.355, 6.362, 17.805], [6.137, 5.094, 18.375], [8.287, 6.209, 11.282], [10.242, 5.961, 11.685], [3.883, 2.916, 15.863], [3.363, 9.438, 14.133], [0.786, 5.091, 16.296], [2.946, 10.297, 18.115], [4.769, 1.918, 19.275], [10.374, 2.243, 15.108], [1.309, 2.466, 13.971]]}, "run_times": ["melt and quench of 2 cells with the learned potential PET-MAD, 64 runs (169 atoms): 2,224 to 4,476 s each on 4 vCPUs (AMD EPYC, Intel Xeon).", "r²SCAN relaxation, 128 runs (169 atoms): 119 to 1,225 s each on 16 vCPUs (AMD EPYC, Intel Xeon).", "HSE06 single point, 4 runs (169 atoms): 440 to 830 s each on 16 vCPUs (AMD EPYC, Intel Xeon)."]}